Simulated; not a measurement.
{"material": "amorphous LuNbO₄ on 4H-SiC", "family": "amorphous insulators on GaN and silicon carbide", "design": {"channel": "4H-SiC", "host": "Nb", "guest": "Lu", "share": 0.5, "nitrogen": 0}, "what": "one cell of amorphous LuNbO₄", "formula": "Lu17Nb17O68", "method": "Quenched from the melt with the learned potential PET-MAD, which also gave the vibrations, and relaxed with its cell in r²SCAN (our DFT code). The gap with vibrations is from one snapshot, so its difference from the gap at rest is noisy. A gap is at Γ. It passes over one filled level for every 20 anions, and up to as many empty ones that are spread over fewer than ten atoms. The number of empty levels that are passed over is 0 in r²SCAN, 0 in HSE06, and in dielectric-dependent PBE0 0 at rest and 2 in the snapshot. So those four gaps may not all end on the same level. With no empty level passed over in each, and the same filled ones, the gaps would be 3.46, 4.60, 5.32 and 5.26 eV. Our DFT code is version 0.2.0, and VASP is version 6.6.1, in our patched build r10. PET-MAD gives forces in two ways, as the gradient of its energy and by a quicker direct prediction, which needn't agree with it. This cell was quenched with the gradient, and the glasses in the method's own check against measurements with the direct forces. The optical permittivity is from r²SCAN in VASP.", "check_against_measurements": {"summary": "Barriers for holes were compared with 18 photoemission values from three groups, mostly of simple oxides on GaN. A change of insulator within one group's values was 0.63 eV off, against 1.03 eV for predicting no change, but among the metal oxides alone it was hardly better than predicting no change. Barriers for electrons failed the same check (1.6 eV off, no better than no change), and oxynitrides, the interface's own dipole and the other properties are unchecked.", "properties": {"barrier for holes": {"bar": "missed, with an error in a change of 0.63 eV, where 0.5 was allowed and predicting no change gives 1.03", "least_change_taken_as_resolved": "0.65 eV"}}, "failed": {"barrier for electrons": "an error in a change of 1.63 eV, against a bar of 0.50 and 1.60 for predicting no change"}}, "known_limit": "Against 12 measured cases on GaN and SiC, ten of this method's conduction edges were within about 0.8 eV, as often high as low. MgO's was about 3 eV too low, and that of an oxide of Al and Ti 1.5 eV too high. So a change in the barrier for electrons between insulators was no better than predicting none.", "caveats": ["By our own rule, a cell is partly crystallised if its cations' strongest Bragg peak is over half a perfect crystal's. Glassy ones have 0.15 to 0.4 of it, and some lie between.", "The hybrid's gaps of these glasses can miss those of real films by about 2 eV either way. Silica's is 9.9 eV against a measured 8.9 (Afanas'ev and Stesmans, 2000), and MgO's barriers on GaN are 2.3 eV for holes and 0.1 for electrons, against a measured 1.2 and 2.8 (Supardan and colleagues, 2019)."], "quench_ps": 13.8, "partly_crystallised": false, "density_g_cm3": 6.562, "optical_permittivity_zz": 4.079, "gap_ev": {"r2scan": 3.456, "hse06": 4.6, "dielectric_dependent_pbe0": 5.323, "dielectric_dependent_pbe0_with_vibrations": null}, "cations": {"Lu": {"anions_around": 6.353, "median_bond_angstrom": 2.236}, "Nb": {"anions_around": 5.529, "median_bond_angstrom": 1.957}}, "largest_force_left_ev_angstrom": 0.033, "structure_from_learned_potential": {"lattice_angstrom": [[11.243, 0.0, 0.0], [0.0, 11.243, 0.0], [0.0, 0.0, 11.243]], "sites_fractional": [["O", 0.3997, 0.3306, 0.3844], ["O", 0.8737, 0.2629, 0.895], ["O", 0.8085, 0.1575, 0.29], ["O", 0.5697, 0.5651, 0.3926], ["Nb", 0.2347, 0.9511, 0.2808], ["Nb", 0.2672, 0.3994, 0.4495], ["O", 0.0435, 0.2834, 0.7018], ["Nb", 0.8489, 0.5812, 0.7445], ["O", 0.4114, 0.7901, 0.9701], ["O", 0.5079, 0.5481, 0.8649], ["Lu", 0.1023, 0.6145, 0.9035], ["O", 0.3256, 0.9178, 0.1321], ["Nb", 0.9489, 0.3778, 0.0109], ["O", 0.0434, 0.808, 0.5335], ["O", 0.1789, 0.0996, 0.2087], ["Lu", 0.5621, 0.3906, 0.4553], ["Lu", 0.022, 0.1429, 0.8328], ["Nb", 0.1977, 0.3438, 0.7208], ["O", 0.847, 0.7516, 0.1912], ["Lu", 0.4945, 0.9655, 0.0533], ["O", 0.1599, 0.4654, 0.5943], ["Nb", 0.7691, 0.7647, 0.0453], ["O", 0.9858, 0.1255, 0.4936], ["Lu", 0.4395, 0.7027, 0.4065], ["O", 0.0004, 0.9836, 0.7127], ["O", 0.0993, 0.0377, 0.975], ["O", 0.8091, 0.6892, 0.4365], ["O", 0.982, 0.6895, 0.7631], ["O", 0.7796, 0.4316, 0.0298], ["O", 0.7328, 0.9433, 0.6459], ["O", 0.0813, 0.9582, 0.3652], ["O", 0.7467, 0.3372, 0.4587], ["O", 0.5473, 0.8153, 0.5406], ["Lu", 0.3854, 0.9359, 0.5651], ["O", 0.6555, 0.0861, 0.4592], ["O", 0.0493, 0.6061, 0.3605], ["O", 0.2964, 0.2912, 0.5944], ["O", 0.705, 0.4656, 0.7981], ["O", 0.6714, 0.1844, 0.0274], ["O", 0.4523, 0.6805, 0.1948], ["Nb", 0.7867, 0.3228, 0.2963], ["Nb", 0.6534, 0.5197, 0.9681], ["Lu", 0.963, 0.7882, 0.3516], ["Lu", 0.1708, 0.6597, 0.5653], ["O", 0.8283, 0.9153, 0.4244], ["O", 0.0352, 0.5058, 0.1084], ["O", 0.1596, 0.8132, 0.9374], ["Nb", 0.716, 0.8123, 0.5083], ["O", 0.4132, 0.3389, 0.8088], ["Lu", 0.4069, 0.1412, 0.7875], ["Nb", 0.6558, 0.0995, 0.6197], ["O", 0.2577, 0.6092, 0.0396], ["O", 0.4887, 0.5057, 0.6056], ["O", 0.6766, 0.8966, 0.0524], ["O", 0.4105, 0.1116, 0.9783], ["O", 0.3389, 0.3162, 0.089], ["O", 0.1021, 0.8312, 0.1694], ["O", 0.8487, 0.0217, 0.8919], ["Nb", 0.296, 0.8079, 0.8487], ["Lu", 0.0008, 0.1411, 0.2974], ["O", 0.9506, 0.4985, 0.882], ["O", 0.5906, 0.2947, 0.6373], ["O", 0.0792, 0.2806, 0.9796], ["Lu", 0.902, 0.296, 0.5692], ["O", 0.92, 0.814, 0.9656], ["O", 0.314, 0.7672, 0.5398], ["O", 0.7551, 0.6724, 0.8976], ["O", 0.207, 0.4594, 0.8457], ["Lu", 0.8683, 0.8596, 0.7686], ["Nb", 0.0164, 0.4697, 0.2769], ["O", 0.2717, 0.7713, 0.2962], ["O", 0.2087, 0.0208, 0.58], ["O", 0.2395, 0.6812, 0.7593], ["O", 0.6596, 0.6392, 0.0957], ["O", 0.6043, 0.1017, 0.8102], ["O", 0.1629, 0.3815, 0.3188], ["Nb", 0.0588, 0.9823, 0.5516], ["O", 0.9595, 0.3327, 0.3845], ["O", 0.9346, 0.3052, 0.1705], ["Lu", 0.5146, 0.2466, 0.1328], ["O", 0.8885, 0.4822, 0.6275], ["Nb", 0.319, 0.7367, 0.1331], ["O", 0.5435, 0.066, 0.2003], ["O", 0.8402, 0.4929, 0.2721], ["O", 0.9275, 0.0008, 0.166], ["O", 0.6246, 0.3386, 0.2636], ["O", 0.3513, 0.9867, 0.3822], ["Nb", 0.7448, 0.1503, 0.8883], ["Lu", 0.3632, 0.4571, 0.9685], ["Nb", 0.5404, 0.4253, 0.7314], ["Lu", 0.2331, 0.174, 0.0354], ["O", 0.7922, 0.1818, 0.6908], ["Lu", 0.7029, 0.6337, 0.2883], ["O", 0.7733, 0.7148, 0.663], ["O", 0.3441, 0.9424, 0.768], ["O", 0.2212, 0.193, 0.8182], ["O", 0.4858, 0.0826, 0.6245], ["O", 0.6356, 0.8138, 0.3392], ["Lu", 0.6963, 0.0005, 0.2914], ["O", 0.3043, 0.5578, 0.4371], ["Nb", 0.0193, 0.9202, 0.0591], ["O", 0.5454, 0.4175, 0.0403]]}, "structure_after_r2scan": {"lattice_angstrom": [[11.411, 0.354, -0.471], [0.354, 10.864, 0.1], [-0.471, 0.1, 11.549]], "sites_fractional": [["O", 0.3934, 0.3273, 0.41], ["O", 0.8597, 0.22, 0.9217], ["O", 0.8087, 0.1524, 0.2852], ["O", 0.5742, 0.562, 0.3924], ["Nb", 0.2374, 0.9493, 0.284], ["Nb", 0.2575, 0.3878, 0.4638], ["O", 0.0406, 0.2725, 0.7018], ["Nb", 0.8442, 0.5686, 0.7442], ["O", 0.3955, 0.799, 0.9843], ["O", 0.507, 0.5693, 0.8501], ["Lu", 0.0793, 0.6125, 0.9339], ["O", 0.3462, 0.9209, 0.1573], ["Nb", 0.9381, 0.3622, 0.0081], ["O", 0.0456, 0.7947, 0.5325], ["O", 0.1764, 0.0997, 0.2016], ["Lu", 0.5672, 0.3808, 0.4537], ["Lu", 0.9928, 0.1332, 0.8187], ["Nb", 0.1858, 0.3417, 0.7262], ["O", 0.826, 0.7686, 0.1988], ["Lu", 0.5025, 0.9531, 0.076], ["O", 0.1438, 0.4602, 0.5926], ["Nb", 0.7867, 0.7808, 0.0379], ["O", 0.9887, 0.1209, 0.4744], ["Lu", 0.4272, 0.6778, 0.4404], ["O", 0.0021, 0.9793, 0.6936], ["O", 0.1135, 0.0374, 0.9533], ["O", 0.7965, 0.6819, 0.4307], ["O", 0.9784, 0.6753, 0.768], ["O", 0.7726, 0.4338, 0.0129], ["O", 0.7293, 0.9443, 0.6408], ["O", 0.0815, 0.9426, 0.3539], ["O", 0.7527, 0.3448, 0.4469], ["O", 0.5457, 0.8099, 0.5358], ["Lu", 0.39, 0.9387, 0.5782], ["O", 0.6388, 0.1326, 0.4755], ["O", 0.0297, 0.6044, 0.3377], ["O", 0.2902, 0.282, 0.6109], ["O", 0.6994, 0.4837, 0.7933], ["O", 0.6807, 0.1901, 0.0583], ["O", 0.4715, 0.674, 0.1932], ["Nb", 0.7782, 0.3287, 0.2891], ["Nb", 0.6483, 0.543, 0.9608], ["Lu", 0.9396, 0.7808, 0.3619], ["Lu", 0.1839, 0.6565, 0.5907], ["O", 0.8198, 0.918, 0.4421], ["O", 0.0251, 0.494, 0.1015], ["O", 0.1351, 0.8119, 0.9006], ["Nb", 0.7084, 0.8071, 0.5055], ["O", 0.4335, 0.3494, 0.8059], ["Lu", 0.4209, 0.1446, 0.798], ["Nb", 0.6668, 0.1139, 0.6343], ["O", 0.2577, 0.6163, 0.0415], ["O", 0.4817, 0.5221, 0.5931], ["O", 0.6904, 0.9329, 0.0199], ["O", 0.4267, 0.1045, 0.9825], ["O", 0.3393, 0.3277, 0.0611], ["O", 0.1441, 0.838, 0.1398], ["O", 0.8805, 0.9746, 0.8947], ["Nb", 0.2874, 0.8149, 0.8512], ["Lu", 0.9989, 0.1328, 0.2799], ["O", 0.9402, 0.4838, 0.8811], ["O", 0.6027, 0.3064, 0.6418], ["O", 0.0721, 0.2755, 0.9669], ["Lu", 0.9096, 0.2891, 0.5539], ["O", 0.9511, 0.7615, 0.007], ["O", 0.3151, 0.7698, 0.5551], ["O", 0.7609, 0.6869, 0.8971], ["O", 0.1939, 0.4653, 0.8416], ["Lu", 0.8805, 0.8529, 0.7479], ["Nb", 0.0049, 0.4614, 0.2663], ["O", 0.2902, 0.7613, 0.3027], ["O", 0.2066, 0.0168, 0.579], ["O", 0.2764, 0.6765, 0.7667], ["O", 0.6608, 0.6726, 0.0771], ["O", 0.6386, 0.1208, 0.8273], ["O", 0.153, 0.3721, 0.3276], ["Nb", 0.062, 0.9749, 0.5429], ["O", 0.9514, 0.3325, 0.3729], ["O", 0.9291, 0.2977, 0.1651], ["Lu", 0.5144, 0.2587, 0.1196], ["O", 0.8782, 0.4697, 0.6304], ["Nb", 0.3281, 0.7361, 0.1427], ["O", 0.5397, 0.0788, 0.2043], ["O", 0.8206, 0.4955, 0.2502], ["O", 0.9416, 0.0091, 0.1275], ["O", 0.6124, 0.3354, 0.2664], ["O", 0.3416, 0.9937, 0.3967], ["Nb", 0.7481, 0.1001, 0.9506], ["Lu", 0.3648, 0.477, 0.9478], ["Nb", 0.5405, 0.4419, 0.7247], ["Lu", 0.2382, 0.1742, 0.0244], ["O", 0.8203, 0.1735, 0.6743], ["Lu", 0.6729, 0.6514, 0.2737], ["O", 0.7712, 0.7106, 0.6554], ["O", 0.3463, 0.945, 0.7717], ["O", 0.2424, 0.2027, 0.8278], ["O", 0.5035, 0.0749, 0.6507], ["O", 0.6287, 0.8373, 0.3391], ["Lu", 0.6779, 0.0312, 0.3286], ["O", 0.2819, 0.5543, 0.4555], ["Nb", 0.0364, 0.9192, 0.0338], ["O", 0.546, 0.4461, 0.0389]]}, "notes_on_the_results": {"why_null": "Values of dielectric_dependent_pbe0_with_vibrations that aren't known to be sound are left out."}, "run_times": ["r²SCAN and HSE06 on the channel's crystal in our DFT code (8 atoms): 8 s on 16 vCPUs (Intel Xeon).", "melt and quench of the insulator on the channel with PET-MAD, 10 runs (270 atoms): 638 to 2,855 s each on 16 vCPUs (AMD EPYC, Intel Xeon).", "r²SCAN relaxation of the stack in our DFT code, 10 runs (366 atoms): 293 to 807 s each on 16 vCPUs (AMD EPYC, Intel Xeon).", "melt, quench and vibrations of the glass with PET-MAD, on its energy's gradient, 6 runs (102 atoms): 3,139 to 3,248 s each on 4 vCPUs (Intel Xeon).", "r²SCAN relaxation of the glass in our DFT code, 6 runs (102 atoms): 180 to 1,176 s each on 16 vCPUs (AMD EPYC, Intel Xeon).", "levels of the glass in our DFT code, once with HSE06 and twice with dielectric-dependent PBE0, 6 runs (102 atoms): 627 to 1,296 s each on 16 vCPUs (AMD EPYC, Intel Xeon)."]}